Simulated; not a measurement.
{"formula": "La(SeO3)F", "space_group": "P2_1/m", "property": "lattice thermal conductivity", "of": {"temperature_K": 300}, "method": {"name": "the phonons' Boltzmann equation by relaxation times, with three-phonon and isotope scattering, and wave-like tunnelling between branches, on forces from r²SCAN", "program": "The DFT code and phono3py 4.13, with our own scripts for the force constants", "known_error": "In our tests near 300 K, some in PBEsol, crystals that were too anharmonic for this method or had imaginary modes came out at 0.3 to 4 times the measured value."}, "notes": ["The crystal is taken as perfectly ordered, and any mixing of its elements on one kind of site, as in a solid solution, would usually lower the conductivity, and greatly if their masses differ widely.", "An element's sites are numbered in the order in which the structure lists them.", "Wavevectors q are in the reciprocal axes of the conventional cell.", "The remaining notes are on the crystal's structure and ground state.", "The gap in r²SCAN is typically 20 to 30% too narrow, by our tests."], "caution": "Some of these results are doubtful; see the notes after them.", "structure": {"cell": {"a": 4.693, "b": 7.404, "c": 6.8, "beta": 98.19}, "sites": [["La", "2e", 0.0505, 0.25, 0.146], ["Se", "2e", 0.8122, 0.25, 0.6496], ["O", "2e", 0.068, 0.25, 0.5017], ["O", "4f", 0.0816, 0.5791, 0.1847], ["F", "2e", 0.5515, 0.25, 0.1597]], "relaxed_in": "r²SCAN", "starting_structure": "a guess, made by putting other elements into another crystal's structure, and relaxing or resizing it with learned potentials"}, "values": {"conductivity_W_per_m_K": null}, "ground_state": {"method": "r²SCAN", "program": "dft", "energy_above_hull_meV_per_atom": 57, "magnetic_order": "none"}, "notes_on_the_results": {"notes": ["The conductivity isn't settled, since the fitted force constants give imaginary phonons, among them a long sound wave of 3i cm⁻¹ at q = (1/12, 0, 1/12) (in the Brillouin zone of P2_1/m), moving the atoms mostly along b, with 48% of its kinetic energy on La, 27% on Se and 18% on O (13% on O2), which may be the fit's error or a real instability.", "With the imaginary modes simply left out, phono3py gives 1.7 W/(m K) at 300 K, as a mean over directions, with principal values from 1.2 to 2.1. That is by relaxation times and tunnelling, and without four-phonon scattering. It may be far off, and counts as no value. In our test in DFT, five real crystals with modes of up to 110i cm⁻¹ came out at 0.3 to 1.9 times their measured conductivities.", "A separate calculation of its harmonic spectrum, by frozen waves, found no imaginary mode at its own wavevectors.", "The remaining notes are on the crystal's structure and ground state.", "Another structure of this formula, one from the Materials Project in space group P2_1/c, lies 53 meV per atom below the crystal."]}, "run_times": {"this_property": ["Drawing of randomly displaced supercells: 1 s on 4 vCPUs (AMD EPYC).", "r²SCAN single point, 76 runs: from 6 s (60 atoms, 4 k-points) to 32 s (60 atoms, 2×2×2 k-mesh) on 16 vCPUs, summing to 17 min.", "r²SCAN single point, 46 runs: from 15 s (48 atoms, 4 k-points) to 39 s (36 atoms, 2×2×2 k-mesh) on 4 vCPUs (Intel Xeon), summing to 20 min.", "r²SCAN DFPT permittivity and Born charges with their ground state (12 atoms, 45 k-points, further k-points of its own for the field's response): 16 s on 16 vCPUs (Intel Xeon).", "phono3py, harmonic phonons, after a fit of force constants to given forces (12 atoms, 693 q-points): 65 s on 16 vCPUs (AMD EPYC).", "phono3py, phonon Boltzmann transport by relaxation times with three-phonon scattering, after a fit of force constants to given forces (12 atoms, 693 q-points): 3.3 min on 16 vCPUs (AMD EPYC).", "Together these used 7.2 vCPU-hours."]}}